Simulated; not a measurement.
{"formula": "AgPdF3", "space_group": "P2_1/m", "property": "large polarons", "method": {"name": "r²SCAN, by Fröhlich's model and Feynman's solution of it, from the band masses, the Born charges and the vibrations at Γ", "program": "dft", "known_error": "In our tests on six simple semiconductors and halides, the electrons' coupling lay within 20% of the value that follows from measurements in five (listed by Devreese, arXiv:cond-mat/0004497) and was half of it in CuCl (whose measured phonon we took from memory), and holes, edges of d or f bands and compounds of Pb, Bi or Po weren't tested."}, "notes": ["Masses are in electron masses, at the polar phonons' energy from each band edge, and α is the Fröhlich coupling. The model leaves out short-range forces, which can trap a carrier whatever its α.", "Here k is in the reciprocal vectors of the cell that is given.", "The remaining notes are on the crystal's structure and ground state.", "r²SCAN puts Cu's and Ag's filled d levels too high, so such a compound's gap is typically 1 to 2 eV too narrow, and can close."], "caution": "Some of these results are doubtful; see the notes after them.", "values": {"electron_frohlich_coupling": 2.67, "electron_polaron_binding_meV": 74, "electron_polaron_mass_m_e": 3.3, "hole_frohlich_coupling": 3.32, "hole_polaron_binding_meV": 95, "hole_polaron_mass_m_e": 6.2, "mean_longitudinal_polar_phonon_meV": 28}, "structure": {"cell": {"a": 4.33, "b": 6.733, "c": 4.87, "beta": 96.83}, "sites": [["Ag", "2e", 0.3366, 0.25, 0.413], ["Pd", "2a", 0, 0, 0], ["F", "2e", 0.8316, 0.25, 0.8203], ["F", "4f", 0.2878, 0.5182, 0.7202]], "relaxed_in": "r²SCAN", "starting_structure": "a calculated one from the Alexandria database"}, "ground_state": {"method": "r²SCAN", "program": "dft", "energy_above_hull_meV_per_atom": 7, "magnetic_order": "none"}, "notes_on_the_results": {"notes": ["ε∞ is 4.65 and ε₀ is 7.20, and 1/ε∞ − 1/ε₀, as a mean over directions, is 0.0769. The longitudinal polar modes that screen most lie between 13 and 70 meV. One mean stands for them only roughly.", "Electrons, at the zone-boundary point k = (0.5, 0, −0.5): the conductivity mass is 1.9, and α uses ⟨√m⟩² = 2.0. Summed over the polar modes, α is 2.67, and with a mean phonon of 27 meV the length √(ħ/2mω) is 8.5 Å. The polaron is bound by 73.6 meV, and its mass is 3.3. By direction and band, the masses run from about 1.2 to 4.9 or more, so one mass stands for them only roughly.", "Holes, at the zone-boundary point k = (0.5, 0, 0): the conductivity mass is 1.9, and α uses ⟨√m⟩² = 3.0. Summed over the polar modes, α is 3.32, and with a mean phonon of 27 meV the length √(ħ/2mω) is 6.8 Å. The polaron is bound by 94.9 meV, and its mass is 6.2. With the band's anisotropy, the coupling adds to the polaron's mass, to first order, as α = 4.77 would in a round band. By direction and band, the masses run from about 0.94 to 150 or more, so one mass stands for them only roughly. Many carriers would lie further from the edge than the band was followed, so the conductivity mass and the polaron's mass are rough. Another valley at a point near k = (0.5, 0, −0.5), 0.09 eV further from the gap, is left out.", "Each band within 0.12 eV of an edge is calculated out to 0.4 Å⁻¹ from it, and interpolated smoothly between the calculated directions. The conductivity mass is from the carriers' mean squared speed in those bands, by Boltzmann's weights. Their kT is set to two fifths of the phonons' energy, so that a parabolic band's current would be carried at that energy.", "For the coupling and the range of masses, a band is taken as a parabola in each direction, which understates α and the polaron's mass where it flattens further out. Where it doesn't reach the phonons' energy, the parabola is fitted where it comes nearest to that, and is rough. In the coupling, a split-off band counts by its Boltzmann factor at 300 K, or is left out if it's over 0.04 eV away and flat in some direction. A polaron's mass is the conductivity mass times the factor that Feynman's whole solution gives for the ellipsoid that best fits its band.", "With so narrow a calculated gap, ε∞ and a light band's mass can be far off, and the polarons' values with them."]}, "run_times": {"this_property": ["r²SCAN DFPT Γ-point phonons, permittivity and Born charges with their ground state (10 atoms, 252 k-points, further k-points of its own for the field's response): 98 s on 16 vCPUs (Intel Xeon).", "r²SCAN single point with band energies, 5 runs (10 atoms, 168 k-points): from 9 s (bands at 1 k-point) to 17 s (bands at 105 k-points) on 4 vCPUs (Intel Xeon), summing to 72 s.", "r²SCAN single point with band energies, 6 runs (10 atoms, 168 k-points): from 13 s (bands at 10 k-points) to 28 s (bands at 169 k-points) on 4 vCPUs (Intel Xeon), summing to 2.3 min.", "Together these used 40 vCPU-minutes."]}}